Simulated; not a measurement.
{"material": "amorphous Si₈₃Zr₉Al₈ oxide", "nominal_atomic_percent": {"Al": 2.7, "O": 66.22, "Si": 28.04, "Zr": 3.04}, "how_its_cells_were_made": "The learned potential PET-MAD-S 1.6 cooled 6 melts of about 99 atoms (starting temperature 4100 to 4500 K) at 91 to 99 K/ps, with its pressure corrected to DFT's, to 45% of their starting temperature, and then to 300 K in a few ps. VASP, in r²SCAN+rVV10 without spin, then relaxed each glass's atoms and volume at 0 K. Springs kept the hot anions from pairing. So fast a quench leaves more disorder than a real glass has, and the composition may really crystallise or unmix.", "cells": 6, "density": {"method": "The volume that VASP's r²SCAN+rVV10 gave after the learned potential's quench.", "known_error": "It was 4% from the measured density (root mean square) in 45 oxide glasses and dense films.", "caution": "Some of these results are doubtful; see the notes after them.", "g_per_cm3": 2.38, "notes_on_the_results": {"caution": ["In cell 3, 13% of the volume lies over 2.2 Å from any atom, where silica's cells have under 10%. Such holes can put the density, the conductivity and the dielectric constants far under a dense film's."]}}, "thermal_conductivity": {"method": "Calculated by the harmonic theory of Allen and Feldman, in r²SCAN+rVV10 without spin, by our plane-wave PAW DFT code. That relaxed each cell's atoms again at its volume, to 0.003 eV/Å, and found its force constants by perturbation theory, at 500 eV and Γ. They were interpolated to 4×4×4 wavevectors, with the long-ranged forces of the Born charges. A mode's diffusivity sums its couplings to the others by the heat flux, and we gave that sum's delta function a Gaussian's standard deviation of 1.4 to 1.5 meV, which is four spacings of the lower half of the modes. The modes have Bose–Einstein statistics, and the structure is frozen at every temperature. Anharmonicity, the long free paths of sound waves, any electrons' heat and a film's interfaces are left out.", "known_error": "It usually reads low, and it failed its check on films. For about 55 bulk oxide glasses at room temperature, it gave a median 0.8 of the measured value, and 0.65 to 1.1 for eight in ten. About a quarter of those were measured as diffusivities, which we multiplied by our own heat capacities. For 19 oxide and nitride films the median was 0.8 too, but that range was 0.5 to 1.6, and it predicted the changes between one laboratory's films no better than assuming none. In–Zn and In–Ga–Zn oxides read 0.45 to 0.75, and no oxide of Hf or Zr could be checked. Other temperatures are nearly unchecked, and the cold values can be much lower still, as Si₃N₄'s was at 100 K.", "numerical_tests": "In tests on three to fourteen oxide cells each, other k-points, a higher cutoff or HSE06 moved the value at 300 K by under 2%. Twice the atoms moved Al₂O₃'s by 2%, and SiO₂'s by −1 ± 8%. VASP's force constants, with our own sum, agreed within 3% in two cells.", "at_300_k_w_per_m_k": 0.793, "its_standard_error_over_the_cells": 0.02, "by_cell_at_300_k_w_per_m_k": {"1": 0.85, "2": 0.837, "3": 0.709, "4": 0.759, "5": 0.817, "6": 0.789}, "thermal_diffusivity_at_300_k_mm2_per_s": 0.484, "by_temperature_w_per_m_k": {"100 K": 0.403, "150 K": 0.553, "200 K": 0.658, "250 K": 0.735, "300 K": 0.793, "400 K": 0.874, "500 K": 0.925, "600 K": 0.959}}, "minimum_thermal_conductivity": {"method": "Cahill and Pohl's formula, for comparison, with the speeds of sound from Voigt's averages of VASP's r²SCAN+rVV10 elastic constants. For those a learned potential proposed how the ions follow a strain.", "known_error": "For about 75 oxides and nitrides, the value at 300 K was a median 1.0 times the measured one, and 0.7 to 1.6 for eight in ten. Such cells' Young's moduli average about a fifth under the measured ones, so the speeds are probably a tenth low.", "longitudinal_and_transverse_speeds_km_per_s": [5.4, 3.34], "at_300_k_w_per_m_k": 0.97, "at_high_temperature_w_per_m_k": 1.1}, "thermodynamics": {"method": "Our harmonic sums over the same r²SCAN+rVV10 modes of our DFT code, at constant volume.", "known_error": "They weren't checked against measurements. They leave out anharmonicity, expansion, the glass transition and the configurational entropy.", "heat_capacity_j_per_g_k": {"100 K": 0.25, "150 K": 0.39, "200 K": 0.508, "250 K": 0.607, "300 K": 0.689, "400 K": 0.814, "500 K": 0.899, "600 K": 0.957}, "vibrational_entropy_at_300_k_j_per_k_and_mole_of_atoms": 14.6, "zero_point_energy_mev_per_atom": 101.0}, "vibrations": {"method": "Our sums over the same harmonic r²SCAN+rVV10 modes and Allen–Feldman diffusivities of our DFT code, with the cells pooled. A participation ratio is 1 where all atoms share a mode's energy equally.", "known_error": "They weren't checked against measurements. In four cells of various glasses, VASP's wavenumbers agreed within about 5 cm⁻¹ (root mean square). So small a cell describes the lowest band poorly, and overstates a localised mode's participation ratio.", "columns": ["per cent of the modes", "their mean diffusivity in mm²/s", "per cent of the conductivity at 300 K", "their mean participation ratio at Γ", "per cent of the infrared intensity at Γ, by the Born charges of every cell"], "by_wavenumber_per_cm": {"0 to 100": [6.3, 0.896, 19.1, 0.42, 0.1], "100 to 200": [11.9, 0.724, 28.2, 0.49, 0.5], "200 to 300": [12.3, 0.52, 19.5, 0.47, 1.5], "300 to 400": [13.4, 0.392, 14.2, 0.46, 4.7], "400 to 500": [11.4, 0.305, 8.3, 0.44, 10.1], "500 to 600": [6.1, 0.247, 3.0, 0.34, 4.2], "600 to 700": [5.2, 0.298, 2.5, 0.31, 3.3], "700 to 800": [6.6, 0.278, 2.3, 0.29, 4.8], "800 to 900": [6.1, 0.15, 1.0, 0.19, 7.6], "900 to 1000": [4.2, 0.104, 0.3, 0.11, 15.6], "1000 to 1100": [7.9, 0.169, 0.7, 0.19, 34.1], "1100 to 1200": [6.8, 0.264, 0.8, 0.2, 10.9], "1200 to 1300": [1.7, 0.215, 0.1, 0.08, 2.5]}}, "dielectric_response": {"method": "Perturbation theory in r²SCAN+rVV10 by our DFT code, on a shifted 2×2×2 mesh, with the ions' part from the harmonic modes at Γ. One soft mode can dominate that part in a cell, so these are medians over every cell.", "known_error": "These weren't themselves checked against measurements. In 356 oxide cells both constants were a median 2% above those of a method in VASP, whose static constant erred by about 25% against measured oxides. That one was 1.6 to 1.8 times too high for five of nine films with much La or Zr, and only 0.4 to 0.6 of the four highest measured constants, those of Nb₂O₅, SrTa₂O₆, LaLuO₃ and a bismuth borate.", "electronic_dielectric_constant": 2.26, "static_dielectric_constant": 4.38, "mean_born_charges_e": {"Al": 2.62, "O": -1.65, "Si": 3.24, "Zr": 4.02}}, "run_times": ["r²SCAN+rVV10 relaxation, perturbation theory with a field and Allen–Feldman sums in our DFT code, 6 runs (98 to 103 atoms): 440 to 844 s each on 16 vCPUs (AMD EPYC)."]}